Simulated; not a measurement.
{"formula": "Ba5Se4S", "space_group": "Immm", "property": "surface energy and band edges", "of": {"face": "(0 0 1)", "terminations": ["half a plane of BaSe, with BaS at 2.28 Å beneath it as cut", "half a plane of BaSe, with BaSe at 2.36 Å, BaSe at 4.70 Å and BaSe at 7.06 Å beneath it as cut"]}, "method": {"name": "r²SCAN+rVV10 on a slab, with HSE06 for the band edges that are marked so", "program": "dft", "known_error": "In our tests on ten faces, ionisation energies were on average 0.4 eV off in HSE06 and 0.8 in r²SCAN, and up to 1.1 and 1.7 too low (MgO), and seven faces' affinities 0.3 and 0.4 eV off on average, and up to 0.9 and 1.2; the surface energy is untested."}, "notes": ["The band edges are the crystal's own, and leave out the face's states in the gap, which either side may hold.", "The cut leaves half of one plane on each side, and a face that ends in a whole plane can have very different values.", "The cut breaks 9.8 Ba–Se (3.28 to 3.31 Å) and 3.3 Ba–S (3.22 Å) bonds per nm², for the two new faces together.", "The slab's two sides differ, so its energy and stress are their means, and any pair of numbers is in the order of the terminations.", "The slab is bare and stoichiometric. A learned potential (PET-OMat) chose its cut and starting positions, from which r²SCAN+rVV10 relaxed it, with its middle held. A reconstruction may have been missed.", "The remaining notes are on the crystal's structure and ground state.", "The gap in r²SCAN+rVV10 is typically 20 to 30% too narrow, by our tests."], "values": {"mean_surface_energy_J_per_m2": 0.66, "ionisation_energy_eV": [4.69, 4.66], "electron_affinity_eV": [2.37, 2.34], "ionisation_energy_hse06_eV": [4.98, 4.95], "electron_affinity_hse06_eV": [2.14, 2.11], "filled_surface_states_above_valence_top_eV": 0.22, "mean_tensile_surface_stress_averaged_over_directions_N_per_m": 0.4, "outer_atoms_move_out_from_slab_middle_A": [{"Se": -0.09, "Ba": -0.2}, {"Se": -0.1, "Ba": -0.22}]}, "structure": {"cell": {"a": 4.64, "b": 6.57, "c": 23.216}, "sites": [["Ba", "2a", 0, 0, 0], ["Ba", "4i", 0, 0, 0.2007], ["Ba", "4i", 0, 0, 0.4036], ["Se", "4j", 0.5, 0, 0.0996], ["Se", "4j", 0.5, 0, 0.3016], ["S", "2d", 0.5, 0, 0.5]], "relaxed_in": "r²SCAN+rVV10", "starting_structure": "a calculated one from the Alexandria database", "slab": {"atoms": 40, "thickness_A": 23.2, "surface_cell": {"a": 6.57, "b": 9.28, "gamma": 90.0}}}, "ground_state": {"method": "r²SCAN+rVV10", "program": "dft", "energy_above_hull_meV_per_atom": 4, "magnetic_order": "none"}, "notes_on_the_results": {"notes": ["Another cut of this face gives 0.65 J/m², as the mean of its two sides.", "Another cut of this face gives 0.67 J/m²."]}, "run_times": {"this_property": ["The learned potential PET-OMat, first guess at the structure, which DFT may not use (10 atoms): 8 s on 4 vCPUs (AMD EPYC).", "The learned potential PET-OMat, screening and relaxations of candidate slabs, 3 runs (at most 128 atoms): from 24 s (1 face) to 4.3 min (14 faces) on 16 vCPUs (AMD EPYC), summing to 5.6 min.", "r²SCAN+rVV10 relaxation in a fixed cell, 10 runs (cell with vacuum): from 15 s (20 atoms, 6 k-points, 4 steps) to 45 s (40 atoms, 6 k-points, 5 steps) on 16 vCPUs (AMD EPYC), summing to 5.0 min.", "r²SCAN+rVV10 single point, 13 runs: from 13 s (20 atoms, 36 k-points) to 48 s (60 atoms, 8 k-points, cell with vacuum) on 16 vCPUs (AMD EPYC), summing to 5.7 min.", "r²SCAN+rVV10 single point, 7 runs: from 14 s (10 atoms, 40 k-points) to 31 s (40 atoms, 2 k-points, cell with vacuum) on 4 vCPUs (AMD EPYC), summing to 2.5 min.", "r²SCAN+rVV10 single point with band energies, 5 runs (cell with vacuum): from 53 s (40 atoms, 12 k-points, bands at 14 k-points) to 2.1 min (60 atoms, 8 k-points, bands at 15 k-points) on 16 vCPUs (AMD EPYC), summing to 6.5 min.", "r²SCAN+rVV10 single point with band energies (10 atoms, 25 k-points, bands at 1 k-point): 7 s on 4 vCPUs (AMD EPYC).", "HSE06 single point with band energies (10 atoms, 25 k-points, bands at 4 k-points): 19 s on 16 vCPUs (AMD EPYC).", "HSE06 single point, 5 runs (cell with vacuum): from 25 s (20 atoms, 4 k-points) to 1.7 min (40 atoms, 3 k-points) on 16 vCPUs (AMD EPYC), summing to 4.0 min.", "Together these used 7.4 vCPU-hours.", "These runs were for 5 cuts of its faces together."]}}